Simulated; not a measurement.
{"material": "amorphous SiO₂/largely crystalline HfO₂ with an oxide layer of 75% Sm and 25% Ga", "family": "dipole layers between amorphous silica and largely crystalline hafnia", "design": {"dopant": "Sm", "codopant": "Ga", "share": 25}, "added_cations_1e14_per_cm2": {"Ga": 1.81, "Sm": 5.44}, "method": "Learned potentials made this structure. NEP89 quenched the two films, and PET-MAD relaxed them, and then, with every mass set to 25 u, melted the middle of the stack at 5000 K, held it at 3200 K for 4.5 ps, cooled it to 1400 K in 9 ps and then to 100 K, and relaxed it. r²SCAN in our DFT code at 500 eV (PAW, Γ point, dipole correction) then relaxed it for up to 12 steps, towards 0.12 eV/Å. Atoms tagged 0 stayed where the potentials put them, and those tagged 2 moved as one body. The undoped stacks' and crystalline oxides' values were calculated beforehand in our DFT code, with the same PAW files. A threshold shift is the vacuum step of a blank, which is the same stack with a layer of HfO₂, less this stack's. The learned potential is poor for open 4f shells, so it melted Y in place of Sm, and only the DFT relaxation tells the two apart. There Sm is trivalent, with its 4f electrons held in the core, so their levels are left out of the gap.", "check_against_measurements": "This method missed its check: for six elements, differences between mean shifts were 0.32 V off, where 0.25 was allowed and predicting no change gives 0.44. That supports a large change's direction, and not its size. The other quantities are unchecked. No measured shift was compared for Ga. No measured shift was compared for Sm.", "limits": "There is no silicon channel, gate metal or fixed charge, and the layer was put at the interface by hand. The potentials have no explicit long-range electrostatics. PET-MAD's energies favour large dipoles more than r²SCAN's do, so it probably exaggerates differences between layers. The slab's free faces can set its gap. The melt's height is fixed by an assumed volume for each oxide, which the added thickness mostly repeats.", "note": "This is one small glass. Its step scatters from glass to glass by 0.6 to 1.2 V, depending on the layer, so only the mean of many is a prediction. A state's shares are as our DFT code divides it among the atoms, and another division would give other shares.", "caution": "Some of these results are doubtful; see the notes after them.", "zero_of_the_shifts": "The blank only adds HfO₂ to HfO₂, which should shift nothing, yet its vacuum step lies 0.26 ± 0.05 V from that of the stack with no layer, for an unknown cause. So the zero of these shifts is unsure by about that much, and those from the blank were mostly more negative than the measured ones.", "threshold_shift_of_all_cells_V": {"mean": -0.354, "standard_error": 0.072, "cells": 126, "mean_from_the_stack_with_no_layer": -0.102}, "r2SCAN": {"vacuum_step_hafnia_less_silica_eV": -1.093, "slab_gap_eV": 3.881, "highest_filled_state_shares": {"O": 0.94, "Si": 0.0, "Hf": 0.05, "Sm": 0.01, "Ga": 0.0}, "lowest_empty_state_shares": {"O": 0.4, "Si": 0.0, "Hf": 0.6, "Sm": 0.0, "Ga": 0.0}, "threshold_shift_V": -0.551, "largest_force_left_eV_per_angstrom": 0.106, "dopants": {"Ga": {"effective_coordination_number": 3.96, "oxygen_bond_angstrom": 1.834, "share_of_its_oxygens_on_Si": 0.5, "share_of_its_oxygens_on_Hf": 0.25}, "Sm": {"effective_coordination_number": 5.57, "oxygen_bond_angstrom": 2.35, "share_of_its_oxygens_on_Si": 0.36, "share_of_its_oxygens_on_Hf": 0.56}}, "Si_O_Si_bridges": 42, "oxygens_on_one_Si": 11, "O_O_bonds": 0}, "structure_from_the_learned_potentials": {"cell_angstrom": [10.5, 10.5, 29.0], "elements": "O Si Si O O Si Si O O Si O O Si O O O O O Si O O O O O O O O O Si O O Si O O O Si Si O O O Si O O O Si O O Si O O Si Si Si O Si O O O O Si O O Si Si Si O Si Si O O O O O O Hf O Hf Hf O O O O Hf Hf O Hf O O O O O O Hf Hf O O Hf Hf O O Hf O O Hf Hf O O O O Hf Hf O O Hf O O Hf O O O O O Hf O O Hf O Hf O Hf O O O O Hf O O O Hf O O O O Hf O Sm O O O Sm O Ga O Sm O Ga O O Sm Sm Sm O O O", "tags": "01110100000101101000111101010101000000001111011110100011100101011101100111221122212122111222121122112212222111121121112212121211122222121122112111111111111111111111", "positions_angstrom": [[0.079, 10.281, 7.604], [7.3, 4.821, 13.831], [7.919, 5.159, 10.853], [1.012, 3.534, 9.731], [1.404, 2.57, 7.4], [7.114, 2.913, 8.98], [5.028, 10.358, 6.968], [2.867, 2.865, 5.29], [10.083, 4.404, 7.624], [9.795, 4.608, 6.012], [2.537, 8.238, 8.372], [7.066, 3.423, 14.597], [1.362, 2.436, 5.779], [8.196, 1.7, 12.141], [6.394, 9.993, 10.998], [9.0, 10.304, 5.445], [8.929, 7.965, 11.918], [5.268, 10.115, 8.547], [1.043, 3.939, 8.2], [8.203, 4.44, 5.661], [8.76, 9.354, 9.539], [4.724, 6.051, 11.911], [2.763, 2.315, 11.29], [0.558, 8.768, 10.148], [4.459, 1.349, 6.665], [0.164, 2.336, 11.943], [0.972, 0.906, 5.388], [3.822, 10.426, 10.797], [0.024, 10.211, 5.966], [1.401, 4.591, 11.976], [4.045, 9.175, 6.435], [4.487, 5.733, 13.456], [6.815, 3.069, 7.444], [0.403, 8.743, 5.445], [2.076, 5.134, 7.805], [9.358, 0.05, 8.656], [3.682, 5.298, 8.027], [0.218, 3.483, 5.252], [10.279, 6.094, 5.562], [7.656, 1.917, 5.325], [5.196, 6.472, 10.434], [0.649, 6.758, 12.78], [7.262, 4.549, 12.192], [5.025, 1.6, 12.519], [0.621, 7.326, 6.185], [4.289, 5.452, 9.517], [5.949, 5.726, 14.244], [5.096, 9.638, 10.118], [6.807, 6.198, 10.259], [2.228, 7.192, 5.975], [0.51, 5.911, 11.436], [4.264, 2.882, 6.136], [7.805, 0.562, 6.19], [8.265, 0.832, 7.735], [9.574, 1.285, 11.371], [6.251, 2.014, 9.876], [8.008, 4.007, 9.654], [6.435, 10.212, 6.186], [4.238, 3.925, 7.393], [3.593, 1.058, 11.975], [4.31, 6.599, 7.273], [1.261, 6.402, 10.063], [3.308, 7.849, 6.984], [1.407, 3.14, 11.242], [1.148, 7.712, 9.084], [9.608, 1.288, 9.736], [7.058, 3.302, 5.873], [9.609, 8.972, 10.933], [3.733, 4.362, 13.875], [5.545, 3.432, 5.256], [0.199, 7.421, 7.77], [8.657, 5.561, 14.143], [3.141, 7.35, 16.857], [9.765, 7.317, 20.154], [4.272, 3.773, 22.222], [0.39, 3.776, 23.697], [7.273, 9.426, 19.746], [1.31, 8.212, 16.556], [5.687, 5.528, 21.74], [3.158, 5.522, 21.934], [2.832, 0.271, 23.745], [7.423, 8.018, 15.244], [6.935, 2.022, 23.323], [3.099, 5.935, 18.27], [8.409, 5.523, 21.935], [6.936, 9.021, 23.323], [3.58, 1.773, 19.209], [0.094, 9.494, 17.681], [7.94, 1.702, 18.796], [8.081, 7.271, 23.747], [5.641, 3.776, 23.695], [5.685, 2.026, 21.737], [0.929, 3.197, 16.644], [1.687, 9.02, 23.324], [5.721, 0.202, 19.518], [10.268, 4.774, 17.815], [1.686, 5.522, 23.325], [4.273, 7.273, 22.224], [5.051, 5.658, 17.598], [6.98, 4.192, 18.982], [1.686, 2.022, 23.323], [0.39, 0.275, 23.696], [1.714, 0.009, 19.916], [9.524, 3.773, 22.223], [9.522, 7.274, 22.223], [0.39, 7.277, 23.699], [0.436, 2.026, 21.739], [0.472, 6.731, 15.593], [5.391, 2.235, 17.375], [0.32, 5.576, 19.574], [5.838, 5.788, 19.599], [3.159, 9.022, 21.935], [2.624, 9.808, 16.368], [8.743, 3.509, 18.505], [8.082, 0.271, 23.745], [0.42, 2.018, 18.404], [9.297, 0.68, 17.472], [4.74, 3.909, 20.138], [2.831, 7.269, 23.747], [3.158, 2.024, 21.934], [9.706, 3.925, 20.196], [8.408, 9.023, 21.935], [1.768, 0.334, 14.944], [2.832, 3.772, 23.748], [1.999, 4.526, 19.41], [9.522, 0.273, 22.222], [0.592, 9.214, 14.856], [5.764, 2.338, 19.326], [9.299, 10.257, 20.024], [4.271, 0.273, 22.222], [5.64, 0.277, 23.696], [0.437, 5.527, 21.74], [8.408, 2.024, 21.933], [5.64, 7.276, 23.698], [0.392, 9.008, 19.618], [0.437, 9.026, 21.739], [1.361, 7.237, 18.672], [2.811, 1.958, 16.081], [6.937, 5.522, 23.324], [5.687, 9.026, 21.74], [5.4, 9.479, 16.466], [7.906, 9.611, 17.887], [8.082, 3.772, 23.747], [1.768, 1.949, 19.879], [9.951, 10.302, 11.841], [1.65, 5.446, 14.323], [4.096, 6.778, 19.886], [3.69, 6.887, 14.248], [9.487, 5.498, 11.003], [4.387, 3.491, 15.881], [0.248, 1.277, 15.815], [6.501, 1.212, 11.572], [4.878, 8.015, 10.115], [9.403, 7.61, 14.093], [2.687, 0.547, 13.204], [7.199, 9.562, 16.141], [0.443, 3.676, 14.809], [9.129, 2.775, 16.704], [4.105, 0.4, 17.515], [8.984, 2.362, 14.597], [5.175, 7.365, 15.898], [6.86, 7.504, 19.577], [8.249, 0.495, 15.694], [2.547, 4.566, 16.636]]}, "structure_after_r2SCAN": {"cell_angstrom": [10.5, 10.5, 29.0], "elements": "O Si Si O O Si Si O O Si O O Si O O O O O Si O O O O O O O O O Si O O Si O O O Si Si O O O Si O O O Si O O Si O O Si Si Si O Si O O O O Si O O Si Si Si O Si Si O O O O O O Hf O Hf Hf O O O O Hf Hf O Hf O O O O O O Hf Hf O O Hf Hf O O Hf O O Hf Hf O O O O Hf Hf O O Hf O O Hf O O O O O Hf O O Hf O Hf O Hf O O O O Hf O O O Hf O O O O Hf O Sm O O O Sm O Ga O Sm O Ga O O Sm Sm Sm O O O", "tags": "01110100000101101000111101010101000000001111011110100011100101011101100111221122212122111222121122112212222111121121112212121211122222121122112111111111111111111111", "positions_angstrom": [[0.079, 10.281, 7.604], [7.449, 4.847, 13.761], [8.03, 5.157, 10.764], [1.006, 3.5, 9.722], [1.404, 2.57, 7.4], [7.117, 2.91, 8.977], [5.028, 10.358, 6.968], [2.867, 2.865, 5.29], [10.083, 4.404, 7.624], [9.795, 4.608, 6.012], [2.537, 8.238, 8.372], [7.082, 3.478, 14.544], [1.362, 2.436, 5.779], [8.232, 1.731, 12.098], [6.464, 10.012, 10.976], [9.0, 10.304, 5.445], [8.907, 7.862, 11.826], [5.268, 10.115, 8.547], [1.043, 3.939, 8.2], [8.203, 4.44, 5.661], [8.743, 9.335, 9.496], [4.953, 6.09, 11.807], [2.815, 2.293, 11.218], [0.537, 8.737, 10.135], [4.459, 1.349, 6.665], [0.23, 2.26, 11.946], [0.972, 0.906, 5.388], [3.884, 10.389, 10.793], [0.024, 10.211, 5.966], [1.46, 4.556, 11.938], [4.045, 9.175, 6.435], [4.735, 5.848, 13.352], [6.815, 3.069, 7.444], [0.403, 8.743, 5.445], [2.076, 5.134, 7.805], [9.358, 0.05, 8.656], [3.682, 5.298, 8.027], [0.218, 3.483, 5.252], [10.279, 6.094, 5.562], [7.656, 1.917, 5.325], [5.334, 6.472, 10.314], [0.775, 6.797, 12.672], [7.39, 4.591, 12.128], [5.054, 1.59, 12.516], [0.621, 7.326, 6.185], [4.353, 5.444, 9.487], [6.209, 5.891, 14.12], [5.166, 9.632, 10.105], [6.931, 6.161, 10.088], [2.228, 7.192, 5.975], [0.607, 5.889, 11.381], [4.264, 2.882, 6.136], [7.805, 0.562, 6.19], [8.265, 0.832, 7.735], [9.596, 1.243, 11.366], [6.224, 2.05, 9.883], [8.094, 3.938, 9.631], [6.435, 10.212, 6.186], [4.238, 3.925, 7.393], [3.639, 1.048, 11.93], [4.31, 6.599, 7.273], [1.353, 6.386, 10.015], [3.308, 7.849, 6.984], [1.446, 3.098, 11.218], [1.16, 7.704, 9.073], [9.659, 1.254, 9.738], [7.058, 3.302, 5.873], [9.569, 8.917, 10.885], [4.012, 4.473, 13.765], [5.545, 3.432, 5.256], [0.199, 7.421, 7.77], [8.885, 5.405, 14.129], [3.288, 7.241, 16.661], [10.158, 7.508, 20.096], [4.709, 3.971, 22.154], [0.827, 3.974, 23.628], [7.624, 9.582, 19.767], [1.509, 8.239, 16.51], [6.124, 5.726, 21.671], [3.595, 5.721, 21.866], [3.269, 0.47, 23.676], [7.644, 8.182, 15.241], [7.372, 2.22, 23.254], [3.438, 5.966, 18.175], [8.846, 5.722, 21.866], [7.373, 9.22, 23.254], [3.936, 2.114, 19.18], [0.369, 9.598, 17.632], [8.264, 1.884, 18.789], [8.518, 7.47, 23.678], [6.078, 3.974, 23.626], [6.122, 2.224, 21.669], [1.277, 3.238, 16.588], [2.124, 9.219, 23.256], [6.026, 0.366, 19.592], [10.652, 4.917, 17.764], [2.123, 5.72, 23.257], [4.71, 7.472, 22.155], [5.37, 5.776, 17.511], [7.332, 4.382, 18.798], [2.123, 2.22, 23.254], [0.828, 0.474, 23.628], [2.196, 0.196, 19.67], [9.96, 3.971, 22.154], [9.96, 7.473, 22.154], [0.827, 7.476, 23.63], [0.873, 2.225, 21.671], [0.61, 6.777, 15.58], [5.726, 2.2, 17.34], [0.68, 5.743, 19.511], [6.196, 5.946, 19.511], [3.596, 9.22, 21.866], [2.899, 9.748, 16.28], [9.101, 3.676, 18.443], [8.519, 0.47, 23.677], [0.731, 2.173, 18.37], [9.594, 0.814, 17.447], [5.179, 4.12, 20.078], [3.268, 7.468, 23.679], [3.595, 2.223, 21.865], [10.049, 4.124, 20.139], [8.845, 9.222, 21.866], [1.992, 0.357, 14.956], [3.269, 3.97, 23.68], [2.33, 4.599, 19.4], [9.959, 0.472, 22.153], [0.774, 9.259, 14.838], [6.142, 2.487, 19.242], [9.712, 10.442, 19.955], [4.708, 0.472, 22.153], [6.077, 0.476, 23.627], [0.874, 5.726, 21.672], [8.845, 2.222, 21.864], [6.077, 7.474, 23.63], [0.803, 9.192, 19.543], [0.874, 9.224, 21.67], [1.741, 7.384, 18.64], [3.061, 1.936, 16.049], [7.374, 5.72, 23.256], [6.124, 9.224, 21.671], [5.661, 9.615, 16.53], [8.19, 9.778, 17.889], [8.519, 3.97, 23.679], [2.129, 2.196, 19.815], [9.876, 10.236, 11.831], [1.919, 5.552, 14.264], [4.456, 6.928, 19.748], [3.935, 7.041, 14.058], [9.603, 5.46, 10.912], [4.797, 3.443, 15.738], [0.497, 1.321, 15.822], [6.534, 1.23, 11.563], [4.999, 8.011, 10.02], [9.55, 7.672, 14.076], [2.712, 0.542, 13.131], [7.442, 9.725, 16.164], [0.788, 3.686, 14.751], [9.442, 2.921, 16.658], [4.246, 0.395, 17.695], [9.24, 2.537, 14.514], [5.405, 7.503, 15.808], [7.219, 7.68, 19.564], [8.49, 0.645, 15.692], [2.891, 4.55, 16.608]]}, "notes_on_the_results": {"known_limit": "Where our DFT code holds a lanthanide's 4f shell in the core, it uses pslibrary's PAW files with an added f projector. That projector was set by agreement with VASP, so a repeat in VASP isn't wholly independent. "}, "run_times": ["melt and quench of 2 cells with the learned potential PET-MAD, 64 runs (164 atoms): 3,313 to 5,301 s each on 4 vCPUs (AMD EPYC, Intel Xeon).", "r²SCAN relaxation in our DFT code, 128 runs (164 atoms): 157 to 1,051 s each on 16 vCPUs (AMD EPYC, Intel Xeon).", "HSE06 single point in our DFT code, 4 runs (164 atoms): 526 to 1,251 s each on 16 vCPUs (AMD EPYC, Intel Xeon)."]}